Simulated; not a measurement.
{"formula": "WSi2", "space_group": "I4/mmm", "property": "the elastic constants, and the bulk, shear and Young's moduli", "method": {"name": "small strains, starting from the crystal as relaxed in MS2", "program": "VASP 6.6.1", "run_in": "MS2", "as_run": ["VASP strained the relaxed crystal, in MS2."], "in_general": "The cell is strained slightly along each independent direction, its atoms are relaxed, and the elastic constants are read from the stresses, in the ground state's own method and magnetic order. The moduli are Hill's means for a dense polycrystal at 0 K. They say how a perfect crystal gives at first, and nothing of when it yields or breaks. Our DFT code, VASP or ABINIT gives the forces and stresses, and our own scripts fit the constants to them. Outside our DFT code they also relax the atoms, and they correct VASP's stress for its cutoff."}, "notes": ["VASP strained the relaxed crystal, in MS2."], "structure": {"cell": {"a": 3.2, "c": 7.818}, "sites": [["W", "2a", 0, 0, 0], ["Si", "4e", 0, 0, 0.3345]], "relaxed_in": "MS2", "starting_structure": "a measured one from the Crystallography Open Database"}, "values": {"bulk_modulus_in_GPa": 235, "shear_modulus_in_GPa": 202, "Young's_modulus_in_GPa": 471}, "notes_on_the_results": {"notes": ["Elastic constants in GPa (atoms relaxed under strains of about 2%, x along a and y in the plane of a and b): C₁₁ = 446, C₁₂ = 128, C₁₃ = 98.8, C₃₃ = 575, C₄₄ = 211, C₆₆ = 214.", "A polycrystal, by Hill's mean: bulk modulus 235 GPa, shear modulus 202 GPa, Young's modulus 471 GPa, Poisson's ratio 0.17."]}, "run_times": {"this_calculation": ["The learned potential PET-OMat, finite-difference Hessian to precondition DFT's relaxation, 4 runs (3 atoms): 9 to 10 s each on 4 vCPUs (AMD EPYC), summing to 39 s.", "VASP, MS2 relaxation in a fixed cell for the elastic constants, 2 runs (3 atoms, 23×23×23 k-mesh, 2 steps): 5.6 to 5.8 min each on 32 vCPUs (AMD EPYC).", "VASP, MS2 relaxation in a fixed cell for the elastic constants, 2 runs (3 atoms, 23×23×23 k-mesh, 2 steps): 4.9 to 6.5 min each on 16 vCPUs (AMD EPYC).", "Together these used 9.2 vCPU-hours."]}}